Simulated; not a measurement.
{"formula": "Cu2InGaS4", "space_group": "I-4", "property": "point defect", "of": {"defect": "Sn on In's site"}, "method": {"name": "HSE06 supercell at one k-point, with the atoms held where r²SCAN left them after a search in PBEsol, and corrected for its size", "program": "VASP 6.6.1, with our DFT code for the band gap and the permittivities, and pydefect 0.10.1 for the correction", "known_error": "Twenty donors' levels were 0.13 eV from measured ones on average, but the eight deeper than 0.1 eV were 0.3 off and the worst 1.2."}, "notes": ["Charges from +1 to −1 were calculated, in a supercell of 48 atoms whose images lie 10.1 Å apart. There, at one mean-value k-point, away from Γ, VASP relaxed eight defect structures with PBEsol, and then, with r²SCAN, the best at each charge that the defect held. A relaxation stops, often at its first step in the second functional, once it is predicted to gain under 4 meV more in the first or 8 meV in the second, and that gain is counted. One that runs out of steps may have up to 50 meV left. The size correction (after Kumagai and Oba) uses a static permittivity of 10.3 to 10.9 by axis.", "Only the nearest neighbours are listed, so longer bonds may be left out.", "The remaining notes are on the crystal's structure and ground state.", "r²SCAN puts Cu's and Ag's filled d levels too high, so such a compound's gap is typically 0.6 to 1.1 eV too narrow, and can close."], "caution": "Some of these results are doubtful; see the notes after them.", "values": {"host_band_gap_eV": 1.67, "stable_charges": [1, 0, -1], "transition_levels": [{"charges": "+1/0", "above_valence_band_eV": 1.32, "below_conduction_band_eV": 0.35}, {"charges": "0/-1", "above_valence_band_eV": 1.55, "below_conduction_band_eV": 0.13}]}, "structure": {"cell": {"a": 5.416, "c": 10.839}, "sites": [["Cu", "2a", 0, 0, 0], ["Cu", "2c", 0, 0.5, 0.25], ["In", "2b", 0, 0, 0.5], ["Ga", "2d", 0, 0.5, 0.75], ["S", "8g", 0.2342, 0.2363, 0.8685]], "relaxed_in": "r²SCAN", "starting_structure": "a calculated one from the Open Quantum Materials Database"}, "ground_state": {"method": "r²SCAN", "program": "our DFT code", "energy_above_hull_meV_per_atom": 4, "magnetic_order": "none"}, "notes_on_the_results": {"notes": ["VASP then ran HSE06 on three of the defect's structures and on the perfect cell, with the atoms held. Those are the states that were stable in r²SCAN or might become so, and the hybrid hasn't tested any other charge. The valence-band top is the perfect cell's highest level, moved by r²SCAN's step from its k-point to the true top, and the gap of 1.7 eV is HSE06's by our DFT code.", "As the Fermi level rises through the gap, the defect's charge goes from +1 to 0, then −1. (+1/0) lies 1.32 eV above the valence-band top and 0.35 eV below the conduction-band bottom. (0/−1) lies 1.55 eV above the valence-band top and 0.13 eV below the conduction-band bottom.", "Counting from the valence-band top, the study from r²SCAN's energies, in the same gap, has (+1/0) at 1.25 eV; (0/−1) at 1.56 eV.", "At a charge of +1, it has 4 S at 2.46 Å, where In had 4 S at 2.48 Å. At a charge of 0, with one unpaired electron and 84% of the atoms' spin on one Sn and four S, it has 4 S at 2.60 Å, where In had 4 S at 2.48 Å. At a charge of −1, it has 4 S at 2.74 Å, where In had 4 S at 2.48 Å.", "The charge 0 is stable by only 0.11 eV, which is within this method's error, so it may not be stable at all."]}, "run_times": {"this_property": ["Our DFT code, r²SCAN single point (8 atoms, 75 k-points): 11 s on 4 vCPUs (AMD EPYC).", "Our DFT code, HSE06 single point (8 atoms, 5×5×5 k-mesh): 37 s on 16 vCPUs (AMD EPYC).", "Our DFT code, r²SCAN single point with band energies (8 atoms, 128 k-points, bands at 4 k-points): 14 s on 4 vCPUs (AMD EPYC).", "Our DFT code, r²SCAN DFPT Γ-point phonons, permittivity and Born charges with their ground state (8 atoms, 245 k-points, further k-points of its own for the field's response): 67 s on 16 vCPUs (AMD EPYC).", "pydefect, finite-size charge corrections, 16 runs: 3 to 4 s each on 4 vCPUs (AMD EPYC), summing to 49 s.", "Its runs, timed or not, include those on the perfect crystal, and the semilocal search for the defect's structures."]}}